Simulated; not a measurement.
{"material": "amorphous SiO₂/largely crystalline HfO₂ with an oxide layer of Ta", "family": "dipole layers between amorphous silica and largely crystalline hafnia", "design": {"dopant": "Ta", "codopant": null, "share": 50}, "added_cations_1e14_per_cm2": {"Ta": 7.26}, "method": "Learned potentials made this structure. NEP89 quenched the two films, and PET-MAD relaxed them, and then, with every mass set to 25 u, melted the middle of the stack at 5000 K, held it at 3200 K for 4.5 ps, cooled it to 1400 K in 9 ps and then to 100 K, and relaxed it. r²SCAN at 500 eV (PAW, Γ point, dipole correction) then relaxed it for up to 12 steps, towards 0.12 eV/Å. Atoms tagged 0 stayed where the potentials put them, and those tagged 2 moved as one body. The undoped stacks' and crystalline oxides' values were calculated beforehand in the DFT code, with the same PAW files. A threshold shift is the vacuum step of a blank, which is the same stack with a layer of HfO₂, less this stack's.", "check_against_measurements": "This method missed its check: for six elements, differences between mean shifts were 0.32 V off, where 0.25 was allowed and predicting no change gives 0.44. That supports a large change's direction, and not its size. The other quantities are unchecked.", "limits": "There is no silicon channel, gate metal or fixed charge, and the layer was put at the interface by hand. The potentials have no explicit long-range electrostatics. PET-MAD's energies favour large dipoles more than r²SCAN's do, so it probably exaggerates differences between layers. The slab's free faces can set its gap. The melt's height is fixed by an assumed volume for each oxide, which the added thickness mostly repeats.", "note": "This is one small glass. Its step scatters from glass to glass by 0.6 to 1.2 V, depending on the layer, so only the mean of many is a prediction. A state's shares are as the DFT code divides it among the atoms, and another division would give other shares.", "zero_of_the_shifts": "The blank only adds HfO₂ to HfO₂, which should shift nothing, yet its vacuum step lies 0.26 ± 0.05 V from that of the stack with no layer, for an unknown cause. So the zero of these shifts is unsure by about that much, and those from the blank were mostly more negative than the measured ones. This layer's mean shift is negative from the blank and positive from the stack with no layer, so the calculation doesn't show which way it moves a threshold.", "threshold_shift_of_all_cells_V": {"mean": -0.119, "standard_error": 0.067, "cells": 127, "mean_from_the_stack_with_no_layer": 0.142}, "r2SCAN": {"vacuum_step_hafnia_less_silica_eV": -1.51, "slab_gap_eV": 3.536, "highest_filled_state_shares": {"O": 0.96, "Si": 0.0, "Hf": 0.04, "Ta": 0.0}, "lowest_empty_state_shares": {"O": 0.37, "Si": 0.0, "Hf": 0.1, "Ta": 0.53}, "threshold_shift_V": -0.396, "largest_force_left_eV_per_angstrom": 0.063, "dopants": {"Ta": {"effective_coordination_number": 4.7, "oxygen_bond_angstrom": 1.911, "share_of_its_oxygens_on_Si": 0.31, "share_of_its_oxygens_on_Hf": 0.47}}, "Si_O_Si_bridges": 40, "oxygens_on_one_Si": 16, "O_O_bonds": 0}, "structure_from_the_learned_potentials": {"cell_angstrom": [10.5, 10.5, 30.0], "elements": "O O O O O Si O Si O O O O Si O Si O Si O Si O O O O Si O Si Si Si O Si O O O Si O Si Si O Si Si O O Si O O Si O Si O O O O O O O Si Si O O O O Si O O O O O O Si O O Si O Hf O O O O Hf Hf O O Hf O O Hf O O Hf O Hf O O O O O Hf O Hf O O O O O O O Hf O O O Hf Hf Hf O O Hf O Hf Hf O O O Hf Hf Hf O O O O O O Hf Hf Hf O O Hf O O O O O O Hf Ta O Ta Ta O O O Ta Ta Ta O Ta O O O O O O O O O O O O O O O Ta", "tags": "0001011101010110011000000001011011100000001011011100110001011111101111011222212112112211212122221211222212212112211212122211112221121112111112121111111111111111111111111111", "positions_angstrom": [[1.98, 3.914, 8.082], [7.871, 2.614, 8.2], [5.545, 5.747, 6.704], [5.341, 7.862, 10.504], [4.013, 0.08, 6.124], [2.267, 1.971, 11.661], [5.24, 4.367, 11.066], [1.696, 5.897, 11.361], [9.98, 6.447, 5.322], [4.8, 0.614, 14.725], [4.756, 4.007, 8.472], [6.465, 0.744, 12.213], [0.583, 4.335, 8.812], [6.866, 9.942, 9.944], [3.798, 7.797, 10.906], [0.914, 9.46, 9.062], [7.845, 2.907, 6.585], [0.718, 2.475, 11.932], [2.255, 10.193, 9.585], [8.814, 4.104, 6.064], [8.344, 1.584, 5.75], [6.611, 7.559, 8.381], [1.002, 4.284, 5.668], [5.262, 9.753, 6.74], [1.362, 9.98, 6.548], [8.335, 0.04, 6.272], [10.143, 5.045, 6.163], [10.282, 2.362, 13.27], [5.351, 8.254, 6.117], [5.738, 4.502, 12.601], [8.836, 2.984, 12.854], [2.798, 0.661, 8.376], [3.353, 4.642, 15.193], [6.78, 0.905, 10.631], [3.214, 2.86, 10.649], [9.176, 7.733, 5.961], [5.084, 4.227, 6.902], [10.095, 8.07, 7.257], [2.203, 3.553, 6.494], [0.196, 9.522, 7.613], [6.27, 3.27, 6.334], [4.989, 9.603, 8.327], [4.529, 9.117, 17.937], [9.394, 0.018, 7.527], [8.281, 1.531, 10.443], [4.692, 3.279, 9.982], [2.123, 1.965, 6.189], [4.453, 5.871, 15.019], [9.636, 5.545, 12.663], [8.546, 4.12, 10.479], [6.756, 10.362, 6.611], [8.835, 9.25, 5.343], [3.089, 6.356, 10.644], [3.649, 8.15, 12.477], [10.26, 2.956, 8.984], [2.582, 0.539, 6.776], [6.294, 7.138, 6.834], [3.13, 8.931, 10.007], [7.734, 7.048, 6.153], [6.796, 2.46, 15.653], [2.04, 4.948, 12.688], [8.628, 4.418, 12.074], [7.244, 5.096, 12.547], [5.004, 5.603, 13.522], [2.073, 0.547, 10.928], [10.331, 5.324, 7.765], [5.646, 1.936, 10.005], [0.84, 5.116, 10.23], [8.745, 2.786, 9.544], [5.747, 3.063, 13.319], [3.7, 4.014, 6.086], [5.986, 8.745, 9.312], [5.275, 1.988, 20.962], [1.862, 7.401, 23.15], [5.36, 0.718, 24.678], [0.112, 1.031, 22.851], [5.359, 3.525, 24.616], [5.454, 5.947, 16.293], [8.863, 2.151, 23.145], [2.844, 0.775, 14.892], [0.748, 4.114, 19.268], [1.86, 0.718, 24.673], [3.546, 0.921, 20.545], [8.56, 8.886, 16.78], [5.364, 8.778, 24.624], [5.363, 7.402, 23.154], [6.059, 9.181, 17.382], [3.612, 5.679, 19.807], [3.613, 10.067, 24.249], [1.679, 7.275, 21.031], [0.114, 10.069, 24.247], [4.21, 7.546, 18.269], [3.612, 1.032, 22.858], [8.862, 5.966, 24.675], [5.357, 5.964, 24.677], [7.116, 8.81, 22.673], [5.054, 5.233, 18.496], [0.112, 6.284, 22.856], [6.96, 3.107, 20.407], [5.437, 7.391, 21.048], [1.86, 5.965, 24.671], [3.612, 6.285, 22.855], [1.858, 3.525, 24.61], [7.111, 6.286, 22.862], [7.509, 8.455, 19.575], [3.605, 3.555, 22.66], [0.109, 4.814, 24.24], [7.209, 1.328, 18.937], [0.112, 8.805, 22.669], [8.555, 4.751, 20.451], [10.371, 5.266, 20.799], [3.608, 4.815, 24.242], [5.361, 2.15, 23.149], [9.193, 7.155, 21.089], [1.202, 8.523, 18.473], [7.113, 10.068, 24.254], [6.879, 6.286, 18.389], [1.861, 2.15, 23.142], [7.897, 9.947, 18.454], [1.865, 8.776, 24.619], [8.861, 3.526, 24.614], [0.107, 3.556, 22.657], [0.222, 8.462, 20.177], [3.617, 7.509, 20.263], [0.1, 1.284, 20.417], [4.193, 9.698, 19.497], [7.11, 3.559, 22.663], [7.112, 1.036, 22.864], [8.864, 8.777, 24.627], [1.567, 10.194, 20.35], [7.366, 7.163, 14.657], [7.11, 4.816, 24.246], [7.243, 6.63, 20.378], [1.682, 10.343, 17.968], [3.436, 9.894, 16.972], [8.867, 0.719, 24.675], [7.235, 7.306, 16.632], [1.897, 2.071, 21.074], [10.325, 6.453, 19.086], [0.594, 1.6, 18.522], [8.861, 2.169, 20.998], [3.621, 8.808, 22.668], [9.747, 8.633, 14.278], [8.863, 7.404, 23.155], [9.431, 10.175, 15.353], [2.014, 9.618, 14.173], [1.6, 4.794, 14.545], [2.228, 7.881, 13.688], [6.304, 3.506, 18.344], [1.184, 7.279, 12.119], [3.089, 1.578, 18.761], [2.024, 3.05, 17.932], [8.762, 7.221, 13.375], [10.082, 5.184, 17.678], [9.571, 10.124, 19.708], [7.575, 2.435, 17.321], [1.064, 4.58, 16.675], [3.558, 7.234, 14.919], [8.982, 3.646, 17.654], [7.705, 0.177, 14.581], [10.191, 0.956, 14.038], [0.589, 10.291, 16.326], [3.557, 4.005, 17.854], [8.665, 0.888, 16.916], [1.031, 6.541, 14.67], [8.991, 6.19, 16.617], [8.124, 8.024, 12.001], [2.798, 1.78, 13.198], [0.382, 3.384, 14.396], [2.189, 2.044, 16.317], [6.019, 4.88, 20.356], [6.334, 1.358, 14.013]]}, "structure_after_r2SCAN": {"cell_angstrom": [10.5, 10.5, 30.0], "elements": "O O O O O Si O Si O O O O Si O Si O Si O Si O O O O Si O Si Si Si O Si O O O Si O Si Si O Si Si O O Si O O Si O Si O O O O O O O Si Si O O O O Si O O O O O O Si O O Si O Hf O O O O Hf Hf O O Hf O O Hf O O Hf O Hf O O O O O Hf O Hf O O O O O O O Hf O O O Hf Hf Hf O O Hf O Hf Hf O O O Hf Hf Hf O O O O O O Hf Hf Hf O O Hf O O O O O O Hf Ta O Ta Ta O O O Ta Ta Ta O Ta O O O O O O O O O O O O O O O Ta", "tags": "0001011101010110011000000001011011100000001011011100110001011111101111011222212112112211212122221211222212212112211212122211112221121112111112121111111111111111111111111111", "positions_angstrom": [[1.98, 3.914, 8.082], [7.871, 2.614, 8.2], [5.545, 5.747, 6.704], [5.391, 7.924, 10.515], [4.013, 0.08, 6.124], [2.316, 1.994, 11.588], [5.302, 4.401, 10.965], [1.748, 5.932, 11.268], [9.98, 6.447, 5.322], [4.886, 0.663, 14.601], [4.756, 4.007, 8.472], [6.441, 0.706, 12.1], [0.583, 4.335, 8.812], [6.949, 9.962, 9.837], [3.836, 7.808, 10.846], [0.914, 9.46, 9.062], [7.845, 2.907, 6.585], [0.78, 2.547, 11.803], [2.26, 10.188, 9.574], [8.814, 4.104, 6.064], [8.344, 1.584, 5.75], [6.611, 7.559, 8.381], [1.002, 4.284, 5.668], [5.262, 9.753, 6.74], [1.362, 9.98, 6.548], [8.335, 0.04, 6.272], [10.143, 5.045, 6.163], [10.351, 2.426, 13.134], [5.351, 8.254, 6.117], [5.778, 4.552, 12.494], [8.877, 3.013, 12.759], [2.798, 0.661, 8.376], [3.456, 4.676, 15.039], [6.819, 0.906, 10.544], [3.265, 2.865, 10.582], [9.176, 7.733, 5.961], [5.084, 4.227, 6.902], [10.095, 8.07, 7.257], [2.203, 3.553, 6.494], [0.196, 9.522, 7.613], [6.27, 3.27, 6.334], [4.989, 9.603, 8.327], [4.636, 9.224, 17.629], [9.394, 0.018, 7.527], [8.317, 1.545, 10.436], [4.735, 3.275, 9.943], [2.123, 1.965, 6.189], [4.486, 5.95, 14.838], [9.687, 5.568, 12.538], [8.523, 4.152, 10.411], [6.756, 10.362, 6.611], [8.835, 9.25, 5.343], [3.137, 6.372, 10.538], [3.655, 8.139, 12.411], [10.26, 2.956, 8.984], [2.582, 0.539, 6.776], [6.294, 7.138, 6.834], [3.149, 8.928, 9.95], [7.734, 7.048, 6.153], [6.948, 2.557, 15.419], [2.117, 4.988, 12.571], [8.653, 4.452, 11.998], [7.287, 5.133, 12.496], [5.016, 5.691, 13.336], [2.11, 0.543, 10.919], [10.331, 5.324, 7.765], [5.69, 1.938, 9.934], [0.848, 5.136, 10.197], [8.75, 2.798, 9.526], [5.766, 3.096, 13.177], [3.7, 4.014, 6.086], [6.021, 8.764, 9.291], [5.372, 2.086, 20.671], [1.959, 7.525, 22.846], [5.457, 0.842, 24.374], [0.209, 1.155, 22.548], [5.456, 3.649, 24.312], [5.551, 6.023, 16.054], [8.96, 2.274, 22.841], [2.92, 0.795, 14.785], [0.838, 4.221, 19.042], [1.957, 0.842, 24.369], [3.65, 1.0, 20.281], [8.676, 8.961, 16.53], [5.46, 8.902, 24.32], [5.46, 7.526, 22.85], [6.164, 9.329, 17.084], [3.703, 5.804, 19.485], [3.71, 10.19, 23.945], [1.781, 7.355, 20.755], [0.211, 10.192, 23.944], [4.358, 7.65, 17.94], [3.708, 1.156, 22.554], [8.959, 6.089, 24.371], [5.454, 6.088, 24.374], [7.213, 8.934, 22.369], [5.153, 5.31, 18.21], [0.209, 6.408, 22.552], [7.055, 3.205, 20.114], [5.517, 7.514, 20.728], [1.957, 6.088, 24.367], [3.708, 6.409, 22.551], [1.955, 3.649, 24.306], [7.208, 6.41, 22.558], [7.632, 8.513, 19.232], [3.702, 3.678, 22.356], [0.206, 4.938, 23.936], [7.328, 1.419, 18.678], [0.208, 8.929, 22.366], [8.65, 4.853, 20.167], [10.462, 5.346, 20.534], [3.705, 4.939, 23.938], [5.458, 2.274, 22.845], [9.28, 7.262, 20.802], [1.491, 8.553, 18.288], [7.21, 10.192, 23.95], [7.006, 6.335, 18.11], [1.958, 2.274, 22.838], [8.01, 10.048, 18.174], [1.962, 8.9, 24.315], [8.957, 3.65, 24.31], [0.204, 3.68, 22.353], [0.328, 8.514, 19.897], [3.691, 7.627, 19.92], [0.198, 1.352, 20.165], [4.269, 9.793, 19.181], [7.207, 3.683, 22.359], [7.209, 1.159, 22.56], [8.96, 8.901, 24.323], [1.668, 10.282, 20.111], [7.442, 7.312, 14.418], [7.207, 4.939, 23.943], [7.322, 6.725, 20.091], [1.804, 10.414, 17.785], [3.52, 10.006, 16.686], [8.964, 0.843, 24.371], [7.317, 7.406, 16.382], [2.001, 2.172, 20.776], [10.419, 6.574, 18.812], [0.709, 1.693, 18.291], [8.964, 2.264, 20.708], [3.717, 8.932, 22.364], [9.91, 8.691, 14.046], [8.96, 7.528, 22.851], [9.553, 10.227, 15.134], [2.069, 9.693, 13.995], [1.685, 4.805, 14.421], [2.201, 7.931, 13.58], [6.44, 3.592, 18.078], [1.194, 7.309, 11.992], [3.185, 1.614, 18.492], [2.112, 3.131, 17.728], [8.872, 7.286, 13.175], [10.172, 5.314, 17.412], [9.722, 10.19, 19.372], [7.728, 2.528, 17.075], [1.195, 4.669, 16.501], [3.549, 7.282, 14.808], [9.124, 3.745, 17.41], [7.824, 0.245, 14.388], [10.309, 0.995, 13.845], [0.714, 10.353, 16.137], [3.691, 4.017, 17.656], [8.81, 0.975, 16.672], [1.056, 6.533, 14.535], [9.09, 6.282, 16.319], [8.262, 8.044, 11.766], [2.856, 1.849, 13.115], [0.413, 3.442, 14.274], [2.247, 2.169, 16.093], [6.1, 4.974, 20.075], [6.397, 1.398, 13.869]]}, "run_times": ["melt and quench of 2 cells with the learned potential PET-MAD, 64 runs (172 atoms): 2,169 to 5,211 s each on 4 vCPUs (AMD EPYC, Intel Xeon).", "r²SCAN relaxation, 128 runs (172 atoms): 123 to 933 s each on 16 vCPUs (AMD EPYC, Intel Xeon).", "HSE06 single point, 4 runs (172 atoms): 501 to 856 s each on 16 vCPUs (AMD EPYC, Intel Xeon)."]}